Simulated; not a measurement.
{"title": "Selective deposition: binding and first reactions of Al(iBu)₃ [triisobutylaluminium] on amorphous Si₃N₄ with 4.3 NH₂ and 4.3 NH per nm²", "notation": "A star marks what is bound to the surface. iBu is isobutyl.", "series": [{"series": "Selective deposition: Al(iBu)₃ [triisobutylaluminium] on each surface", "what_changes": "the surface"}, {"series": "Selective deposition: each precursor on amorphous Si₃N₄ with 4.3 NH₂ and 4.3 NH per nm²", "what_changes": "the precursor"}], "method": {"slab": "The slab was cut from a glass that learned NEP potentials quenched from the melt, and that r²SCAN+rVV10 relaxed to zero stress. Its lower part is held, and the cut bonds there are capped with H. The learned PET-MAD-S 1.6 annealed both the glass and the slab's top, and r²SCAN+rVV10 then chose among several forms. The cell holds 2 copies of that patch, and the counts and areas in its description are for one. For this record DFT relaxed all but the 78 held atoms of the slab's 210 (Si₆₂N₉₂H₅₆), in a periodic cell of 14.85 by 15.68 Å at 91° (2.33 nm²) that is 32.5 Å high.", "dft": "Plane-wave PAW DFT, with a cutoff of 510 eV (around which the plane waves fade out), the Γ point alone, Gaussian smearing of 0.01 eV and a dipole correction. Each gas is one molecule in a box, at the same cutoff. Structures were converged on r²SCAN+rVV10's own forces, to 0.03 eV/Å unless a doubt says otherwise, by our optimiser, in which a learned potential only chooses the next point. Each energy is then a single point with a search for lower electronic states, magnetic ones included. The values in HSE06-D3(BJ), optB88-vdW, rev-vdW-DF2 and ωB97M-V are such single points on r²SCAN+rVV10's structures, and not those methods' own minima or saddles.", "search_for_poses": "Poses of the whole molecule were proposed by the learned potential PET-MAD-S 1.6.0 and another learned potential, from 240 starts and by brief heating. DFT relaxed 6 of the lowest. The bound state is the lowest that stayed whole, of those and of the reactions' own starts, and a lower one may exist.", "search_for_reactions": "The sorts of reaction were chosen by rule, from the molecule's groups and the face's sites. Each was searched with the potential PET-MAD (PET-MAD-S 1.6, learned from r²SCAN without spin), with D3(BJ) added, from many docked starts at a few sites of each kind and from the lowest poses, by climbing from half-made bonds and by driving them. A second search with a learned potential proposed further paths. DFT followed the likeliest paths of the likeliest sorts, going by their tops and by how firmly their products are held. A product is its own path's, and a lower one may lie at another site. A saddle has a negative curvature in DFT, and was followed down on both sides. No barrier was searched for between the gas, the bound state and a path's own start, unless its outcome or doubts say so. A lower path, or another reaction altogether, may exist.", "warnings": "The optimiser's points go through the program's interface for dynamics, which can warn of a trajectory's energy whenever the search jumps to an unrelated structure. A real change of electronic state at a given structure shows against its single point, and is then listed as a doubt.", "states": "All of these are r²SCAN+rVV10's, unless a key names another method. An atom's number is its place in the cell, and a bonded neighbour is any atom within about 1.3 times the sum of the covalent radii, which at a saddle can be a mere contact. Energies count from the surface before the step, with any arriving gas far away. An imaginary wavenumber is from DFT's curvature along a direction that the optimiser's model gave, so its size is a lower limit. A slab's gap and edges are those of the whole thin slab at its k-points, surface states and underside included, so they aren't the material's own. Where a molecule has no bound empty level, its LUMO is a state of its box. The dipole is the whole cell's, and is positive where its positive end is on top. Lists of vibrations hold the other atoms still, and so can give a smaller imaginary one. Positions are those of the molecule and the atoms that hold it, with the vacuum along +z."}, "known_errors": ["This method's transition states missed our check against measurements: r²SCAN+rVV10 put 18 of 19, mostly of small molecules on silicon and metals, lower against the gas than experiments do, and was off by 0.38 eV on average (76% of their mean size, or 3.7 decades in a rate at 250 °C), and rev-vdW-DF2 by 0.30 eV (59%). A second check judged r²SCAN+rVV10's mean errors by pass marks that we fixed beforehand. Its measurements are mostly of small molecules, and its desorptions mostly of weakly bound ones, near 200 K. The 55 free-energy barriers to desorption from metals were 22% off, mostly too high, which passes, but is no better than guessing one value for all (rev-vdW-DF2 was 30% off, mostly too low, and misses). Without Au and Ag r²SCAN+rVV10's error is 32%, which would miss. The 31 on bare oxides and graphite were 18% off, which passes (rev-vdW-DF2 was 29% off, and misses). The 20 prefactors of desorption were 1.5 decades off, mostly too high, which only just passes, but is no better than guessing one value for all. The 16 free-energy barriers to a first reaction on metals were 26% off, mostly too low, which misses (rev-vdW-DF2 was 26% off, mostly too low, and misses). The 14 free-energy barriers to a layer's decomposition on metals were 51% off, mostly too high, which misses, and is no better than guessing one value for all (rev-vdW-DF2 was 50% off, and misses). The worst was four times too high, in a perfect layer that left its fragments no free site, and 3 more layers gave no value. The 10 chances that a precursor reacts at a collision were 4.2 decades off, too high in 8, which misses, and is no better than guessing one value for all (rev-vdW-DF2 was 4.0 decades off, too high in 8, and misses). About half of those references are our estimates from the dose that saturates a face, whereas the calculation is for its best site. The 12 chances that H₂ or CH₄ reacts at a collision with a metal were 1.6 decades off, too high in 12, which passes (rev-vdW-DF2 was 1.0 decades off, too high in 10, and passes). The 43 full layers' densities were 27% off, which misses. On metals the outcome was right for 42 of 43 molecules that react on heating, and 18 of 27 that leave whole, which misses. Another 5 of its slowest cases hadn't ended. No rate was checked for a precursor of Mo, Ru or Hf, on a native oxide, or for any precursor on a layer.", "In r²SCAN+rVV10, 39 bound states moved by 0.02 eV on average (1% of the binding), and by 0.2 eV at most. The tops of 34 fastest reactions moved by 0.11 eV (11% of the barrier): four were lower by 0.1 to 0.5 eV, and three were higher, the worst by 0.8 and 1.2 eV. Once a slower reaction's top fell by 0.5 eV, which made it the fastest. Both searches share their potentials and their rules for sites, so they can miss the same path.", "Outside the rates, energies are electronic ones, extrapolated to no smearing, with no zero-point, thermal or entropy terms and no spin–orbit coupling. They hold for this slab and coverage, and the slab's size wasn't varied for this case.", "The face is one ideal slab, without steps, defects or impurities other than any that its description names, and it carries one such molecule in each cell.", "These are calculated steps on ideal slabs, and no forecast of whether or where a film grows, even where the methods agree. A rule that we built on such steps called 22 of 50 published cases of selective deposition rightly (44%), where always saying “no selectivity” gets 25.", "The Si₃N₄ slab isn't in its lowest form. The values here count from the slab as it was prepared, unless they say otherwise."], "doubts": ["This is one patch of 1.2 nm² of one glass, whose sites differ from each other and from other patches'. Its top has tetrahedra that share an edge, which may be unusually reactive."], "binding": {"value": {"quantity": "adsorption energy, which is negative where it binds. With its sign turned it's the barrier to desorption, if none lies in the way of adsorption", "eV": {"r²SCAN+rVV10": -1.98, "HSE06-D3(BJ)": -2.15, "optB88-vdW": -2.12, "rev-vdW-DF2": -1.78, "ωB97M-V": -2.09}, "agreement": "The slab's 5 methods with dispersion agree on the sign, and span 0.37 eV, or 19% of r²SCAN+rVV10's value."}, "relaxed_poses_above_the_lowest_in_r²SCAN+rVV10_eV": "0.00, 0.04, 0.07, 0.12, 0.17, 0.18. These are the relaxations' own energies, before any search for a lower magnetic state.", "held_by": "1 bond between its Al and the face's N", "shortest_distances_Å": {"its Al to the face's N": 2.02}, "states": {"the surface alone": {"bonded_neighbours_Å": {"N143": "H179 1.01, Si137 1.74, Si118 1.75", "H179": "N143 1.01"}, "bader_charges_e": {"N143": -1.96, "H179": 0.37}, "gap_eV": {"r²SCAN+rVV10": 3.77, "HSE06-D3(BJ)": 4.4}, "band_edges_from_the_vacuum_eV": {"r²SCAN+rVV10": {"highest_filled": -4.53, "lowest_empty": -0.76}, "HSE06-D3(BJ)": {"highest_filled": -5.15, "lowest_empty": -0.75}}, "dipole_e_Å": 0.96}, "the free molecule": {"bonded_neighbours_Å": {"Al211": "C228 1.96, C215 1.97, C241 1.97"}, "bader_charges_e": {"Al211": 2.32}, "homo_lumo_gap_eV": {"r²SCAN+rVV10": 5.08, "HSE06-D3(BJ)": 5.8}}, "the bound molecule": {"bonded_neighbours_Å": {"N143": "H179 1.03, Si137 1.81, Si118 1.83, Al211 2.02", "H179": "N143 1.03", "Al211": "C215 2.00, C241 2.01, C228 2.01, N143 2.02"}, "bader_charges_e": {"N143": -2.04, "H179": 0.42, "Al211": 2.39, "sum over the atoms from the gas": -0.02}, "gap_eV": {"r²SCAN+rVV10": 3.88, "HSE06-D3(BJ)": 4.61}, "dipole_e_Å": 0.17}}, "vibrations": {"method": "r²SCAN+rVV10, harmonic, with imaginary wavenumbers written as negative", "moving_atoms": "C12H28AlN", "zero_point_energy_less_the_reactants_eV": 0.05, "wavenumbers_per_cm": [3307, 3099, 3088, 3084, 3080, 3078, 3074, 3069, 3060, 3058, 3057, 3054, 3049, 3008, 3003, 2993, 2993, 2990, 2985, 2983, 2982, 2969, 2963, 2948, 2945, 2942, 2922, 2913, 1499, 1498, 1495, 1492, 1490, 1489, 1482, 1480, 1479, 1475, 1472, 1469, 1448, 1436, 1429, 1398, 1395, 1389, 1378, 1374, 1368, 1350, 1346, 1344, 1334, 1330, 1324, 1230, 1228, 1224, 1192, 1190, 1180, 1177, 1176, 1175, 1111, 1077, 1071, 1066, 1057, 1028, 1019, 1004, 964, 961, 960, 953, 951, 948, 916, 914, 913, 831, 822, 817, 734, 692, 670, 653, 640, 606, 566, 522, 475, 431, 428, 417, 403, 394, 387, 349, 345, 317, 299, 290, 279, 253, 248, 241, 234, 226, 208, 155, 134, 120, 114, 96, 89, 85, 71, 60, 58, 42, 36, 33, 29, 21]}, "positions_Å": "Si118 8.52 5.76 12.38; Si137 9.50 7.96 12.83; N143 9.22 6.52 13.89; H179 10.12 6.03 14.04; Al211 8.56 6.36 15.79; C212 11.67 7.86 16.01; C213 10.71 8.02 17.19; C214 11.04 9.31 17.94; C215 9.25 7.99 16.72; H216 12.71 7.92 16.33; H217 11.53 6.90 15.51; H218 11.50 8.65 15.26; H219 10.88 7.18 17.87; H220 10.38 9.44 18.80; H221 10.91 10.17 17.29; H222 12.08 9.31 18.31; H223 9.10 8.85 16.04; H224 8.60 8.20 17.59; C225 9.49 4.22 18.64; C226 9.01 3.68 17.30; C227 9.50 2.24 17.11; C228 9.45 4.59 16.15; H229 9.18 5.26 18.78; H230 9.12 3.63 19.48; H231 10.59 4.20 18.67; H232 7.91 3.65 17.32; H233 9.17 1.59 17.93; H234 9.14 1.82 16.17; H235 10.59 2.22 17.08; H236 9.35 4.03 15.20; H237 10.54 4.74 16.24; C238 4.27 6.29 16.87; C239 5.75 6.66 16.97; C240 6.31 6.11 18.28; C241 6.56 6.20 15.75; H242 3.68 6.68 17.70; H243 3.82 6.65 15.94; H244 4.17 5.20 16.87; H245 5.81 7.76 17.04; H246 7.34 6.43 18.44; H247 5.72 6.43 19.14; H248 6.30 5.01 18.26; H249 6.34 5.13 15.60; H250 6.16 6.69 14.85"}, "reactions": [{"sort": "exchange of its iBu with the face's N–H", "equation": "N–H* + Al(iBu)₃ → N–Al(iBu)₂* + isobutane", "outcome": "DFT's search first gave a path at whose start a proton had already moved. DFT drove that back, to a minimum at about -1.69 eV in r²SCAN+rVV10, and the saddle on that way is the one given. The rest of the path has a saddle 0.08 eV lower in r²SCAN+rVV10, and any doubts or notes on a saddle are that part's. The other proposed paths weren't followed again. The product has a lower form, which a learned potential found and DFT relaxed, and the way to it wasn't calculated.", "doubts": ["Some of these results are doubtful; see the notes after them."], "values": [{"quantity": "barrier, from the bound molecule to the highest saddle", "eV": {"r²SCAN+rVV10": 1.14, "HSE06-D3(BJ)": 1.18, "optB88-vdW": 1.22, "rev-vdW-DF2": 1.16, "ωB97M-V": 1.31}, "agreement": "The slab's 5 methods with dispersion span 0.17 eV, or 15% of r²SCAN+rVV10's value."}, {"quantity": "energy of the highest saddle, from the reactants apart", "eV": {"r²SCAN+rVV10": -0.84, "HSE06-D3(BJ)": -0.97, "optB88-vdW": -0.9, "rev-vdW-DF2": -0.62, "ωB97M-V": -0.78}, "agreement": "The slab's 5 methods with dispersion agree on the sign, and span 0.35 eV, or 42% of r²SCAN+rVV10's value."}, {"quantity": "reaction energy with all the products on the surface, from the reactants apart", "eV": {"r²SCAN+rVV10": -2.9, "HSE06-D3(BJ)": -3.07, "optB88-vdW": -3.05, "rev-vdW-DF2": -2.68, "ωB97M-V": -2.97}, "agreement": "The slab's 5 methods with dispersion agree on the sign, and span 0.39 eV, or 13% of r²SCAN+rVV10's value."}, {"quantity": "reaction energy with the by-product in the gas, from the reactants apart", "eV": {"r²SCAN+rVV10": -2.49, "HSE06-D3(BJ)": -2.59, "optB88-vdW": -2.5, "rev-vdW-DF2": -2.29, "ωB97M-V": -2.5}, "agreement": "The slab's 5 methods with dispersion agree on the sign, and span 0.30 eV, or 12% of r²SCAN+rVV10's value."}, {"quantity": "the same, with the product in its settled form", "eV": {"r²SCAN+rVV10": -2.6, "HSE06-D3(BJ)": -2.69, "optB88-vdW": -2.63, "rev-vdW-DF2": -2.4, "ωB97M-V": -2.63}, "agreement": "The slab's 5 methods with dispersion agree on the sign, and span 0.29 eV, or 11% of r²SCAN+rVV10's value."}, {"quantity": "desorption energy of the by-product, which includes the surface's relaxation afterwards, with no barrier searched for", "eV": {"r²SCAN+rVV10": 0.41, "HSE06-D3(BJ)": 0.48, "optB88-vdW": 0.55, "rev-vdW-DF2": 0.39, "ωB97M-V": 0.47}, "agreement": "The slab's 5 methods with dispersion agree on the sign, and span 0.16 eV, or 39% of r²SCAN+rVV10's value."}], "states": [{"state": "the saddle", "lengths_Å": {"H197–N205": 1.24, "N193–Al211": 1.97, "N193–H197": 1.44}, "imaginary_wavenumber_per_cm": 932, "bonded_neighbours_Å": {"N193": "H195 1.02, Si125 1.75, Al211 1.97", "H197": "N205 1.24", "N205": "H210 1.01, H207 1.02, H197 1.24, Si141 1.79", "Al211": "N193 1.97, C241 2.00, C228 2.03, C215 2.04"}, "bader_charges_e": {"N193": -1.84, "H197": 0.49, "N205": -1.48, "Al211": 2.4}, "gap_eV": {"r²SCAN+rVV10": 3.84, "HSE06-D3(BJ)": 4.59}, "dipole_e_Å": 0.22}, {"state": "the path's end", "is": "a minimum", "energy_eV": -2.9, "lengths_Å": {"H207–C215": 1.09, "Al211–N193": 1.85, "N205–H207": 3.54, "Al211–C215": 4.77, "H197–N205": 1.02, "N193–H197": 3.62}, "bonded_neighbours_Å": {"N193": "H195 1.02, Si125 1.70, Al211 1.85", "H197": "N205 1.02", "N205": "H197 1.02, H210 1.02, Si141 1.81, Al211 2.06", "H207": "C215 1.09", "Al211": "N193 1.85, N205 2.06, C241 1.98, C228 2.01", "C215": "H224 1.09, H207 1.09, H223 1.10, C213 1.53"}, "bader_charges_e": {"N193": -1.97, "H197": 0.4, "N205": -1.63, "H207": -0.02, "Al211": 2.43, "C215": 0.02}, "gap_eV": {"r²SCAN+rVV10": 3.83, "HSE06-D3(BJ)": 4.54}, "dipole_e_Å": 0.52, "other_bonds_since_the_reactants": "N205–Al211 formed"}, {"state": "the surface after the step", "is": "a minimum", "lengths_Å": {"Al211–N193": 1.85, "H197–N205": 1.02, "N193–H197": 3.63}, "bonded_neighbours_Å": {"N193": "H195 1.02, Si125 1.70, Al211 1.85", "H197": "N205 1.02", "N205": "H197 1.02, H210 1.02, Si141 1.81, Al211 2.07", "Al211": "N193 1.85, N205 2.07, C241 1.98, C228 2.01"}, "bader_charges_e": {"N193": -1.97, "H197": 0.4, "N205": -1.63, "Al211": 2.43}, "gap_eV": {"r²SCAN+rVV10": 3.82, "HSE06-D3(BJ)": 4.52}, "band_edges_from_the_vacuum_eV": {"r²SCAN+rVV10": {"highest_filled": -4.87, "lowest_empty": -1.05}, "HSE06-D3(BJ)": {"highest_filled": -5.49, "lowest_empty": -0.97}}, "dipole_e_Å": 0.51, "other_bonds_since_the_reactants": "N205–Al211 formed"}, {"state": "the settled product", "bonded_neighbours_Å": {"N193": "H195 1.01, Si125 1.70, Al211 1.84", "H197": "N205 1.02", "N205": "H197 1.02, H210 1.02, Si141 1.80, Al211 2.07", "Al211": "N193 1.84, N205 2.07, C241 1.99, C228 2.01"}, "bader_charges_e": {"N193": -1.97, "H197": 0.4, "N205": -1.63, "Al211": 2.43}, "gap_eV": {"r²SCAN+rVV10": 3.81, "HSE06-D3(BJ)": 4.51}, "dipole_e_Å": 0.53}], "vibrations_at_its_top": {"method": "r²SCAN+rVV10, harmonic, with imaginary wavenumbers written as negative", "moving_atoms": "C12H31AlN2", "zero_point_energy_less_the_reactants_eV": 0.02, "wavenumbers_per_cm": [3564, 3468, 3416, 3102, 3088, 3082, 3075, 3074, 3072, 3066, 3063, 3061, 3055, 3053, 3052, 3012, 3004, 3002, 2992, 2991, 2986, 2984, 2981, 2980, 2971, 2957, 2955, 2936, 2929, 2891, 1633, 1613, 1530, 1506, 1502, 1499, 1499, 1492, 1486, 1485, 1484, 1479, 1479, 1474, 1470, 1460, 1435, 1427, 1398, 1394, 1390, 1377, 1374, 1372, 1350, 1348, 1345, 1341, 1337, 1335, 1231, 1225, 1221, 1194, 1187, 1183, 1178, 1174, 1173, 1127, 1074, 1068, 1055, 1025, 1017, 1014, 957, 957, 955, 948, 946, 945, 925, 917, 911, 909, 879, 824, 821, 816, 764, 757, 710, 672, 643, 640, 624, 608, 588, 565, 513, 467, 443, 431, 425, 404, 395, 385, 363, 357, 346, 325, 315, 306, 286, 282, 271, 255, 253, 240, 224, 206, 196, 170, 166, 129, 111, 91, 86, 82, 73, 67, 59, 47, 40, 32, 13, -890]}, "positions_Å": {"the saddle": "Si125 12.75 3.94 12.43; Si141 14.72 1.89 13.12; N193 12.34 4.02 14.13; H195 11.33 3.87 14.19; H197 13.08 2.84 14.53; N205 13.93 1.96 14.73; H207 14.53 2.31 15.47; H210 13.51 1.08 15.02; Al211 12.70 4.67 15.95; C212 15.12 2.72 17.90; C213 15.22 4.22 17.66; C214 16.66 4.68 17.88; C215 14.71 4.62 16.26; H216 15.45 2.44 18.91; H217 14.09 2.36 17.78; H218 15.77 2.18 17.20; H219 14.59 4.72 18.41; H220 16.75 5.76 17.76; H221 17.32 4.21 17.15; H222 17.03 4.42 18.88; H223 15.30 4.06 15.51; H224 15.02 5.66 16.10; C225 9.32 4.35 17.08; C226 10.10 3.17 16.53; C227 9.47 1.86 17.01; C228 11.60 3.26 16.90; H229 9.72 5.30 16.74; H230 8.26 4.31 16.79; H231 9.36 4.36 18.18; H232 9.98 3.18 15.44; H233 8.41 1.79 16.74; H234 9.98 0.99 16.59; H235 9.55 1.78 18.10; H236 12.05 2.27 16.73; H237 11.66 3.40 17.99; C238 13.76 7.55 14.82; C239 13.20 7.56 16.24; C240 12.76 8.96 16.66; C241 12.07 6.53 16.33; H242 14.70 8.10 14.72; H243 13.95 6.54 14.46; H244 13.02 7.98 14.13; H245 14.00 7.25 16.92; H246 12.33 8.93 17.67; H247 13.60 9.67 16.68; H248 12.00 9.35 15.98; H249 11.63 6.57 17.34; H250 11.27 6.86 15.65", "the surface after the step": "Si125 12.72 3.96 12.43; Si141 14.70 1.90 13.18; N193 12.28 4.26 14.04; H195 11.34 4.65 14.12; H197 13.60 1.04 15.07; N205 14.08 1.91 14.88; H210 14.91 1.91 15.48; Al211 12.90 3.45 15.58; C225 10.08 4.73 16.89; C226 10.04 3.28 16.42; C227 8.91 2.53 17.12; C228 11.41 2.61 16.63; H229 10.86 5.31 16.38; H230 9.12 5.24 16.71; H231 10.29 4.78 17.96; H232 9.81 3.28 15.34; H233 7.95 3.03 17.01; H234 8.82 1.51 16.74; H235 9.12 2.46 18.20; H236 11.30 1.53 16.48; H237 11.67 2.71 17.69; C238 14.33 6.66 15.72; C239 15.08 5.45 16.29; C240 16.10 5.91 17.33; C241 14.10 4.41 16.84; H242 15.02 7.44 15.38; H243 13.69 6.37 14.89; H244 13.70 7.09 16.50; H245 15.64 4.96 15.48; H246 16.66 5.06 17.74; H247 16.82 6.63 16.92; H248 15.59 6.40 18.17; H249 14.66 3.65 17.41; H250 13.46 4.90 17.59"}, "notes_on_the_results": {"doubts": ["Its top is that of an earlier step, on the one way that DFT traced back from its path's start, and another way might be lower."]}}], "rates": {"about": "Rates are by transition-state theory, from each named method's energies on r²SCAN+rVV10's structures, with a value for each temperature. The spread is the range of the methods' logarithms. rev-vdW-DF2 and optB88-vdW are close kin, so their agreement shows little. Gases are ideal, with their translation, rigid rotation, symmetry number and spin. Calculated vibrations are r²SCAN+rVV10's harmonic ones, of the whole molecule and of the surface's light atoms that it engages. A small imaginary one counts as real, and any under 50 cm⁻¹ is raised to that. Every site is taken to cover 0.2 nm², to match the calculated one, to ignore its neighbours and to trap each molecule that strikes it while it's empty. Desorption follows from that by detailed balance. “At once” marks a constant over kT/h, about 10¹³ s⁻¹, where this theory fails and no spread is given. A reaction's rate is how fast an unreacted site is converted for good, if that were its only reaction. A product can fall back until its by-product leaves, or until a further step uses it up, which is assumed to take a second. Only the time that a site spends unreacted is counted, so a rate can exceed that step's. The rate includes the wait for a molecule, so it can't exceed the collisions, and methods that all reach that limit may still differ on the barrier. Tunnelling, other conformers and a weakly bound molecule's free gliding are left out, so the spread isn't the whole error. These are single steps on an ideal face, and not rates of growth.", "celsius": [150, 250, 350, 450], "gas_pressure_Pa": 10, "log10_collisions_with_a_site_per_second": [4.3, 4.2, 4.2, 4.1], "the_whole_molecule": {"vibrations": "calculated", "entropy_of_adsorption_J_per_mol_K_at_250_C_and_1_bar": -229, "desorption": {"log10_prefactor_per_second_at_250_C": 20.0, "arrhenius_activation_energy_eV_at_250_C": {"r²SCAN+rVV10": 1.88, "rev-vdW-DF2": 1.68, "optB88-vdW": 2.02, "HSE06-D3(BJ)": 2.05, "ωB97M-V": 1.98}, "log10_rate_constant_per_second": {"r²SCAN+rVV10": [-2.4, 1.9, 4.8, 6.9], "rev-vdW-DF2": [0.0, 3.8, 6.4, 8.2], "optB88-vdW": [-4.1, 0.5, 3.7, 5.9], "HSE06-D3(BJ)": [-4.5, 0.2, 3.4, 5.6], "ωB97M-V": [-3.7, 0.9, 3.9, 6.1], "spread": [4.5, 3.6, 3.0, 2.6]}}, "log10_share_of_sites_taken_if_it_did_not_react": {"r²SCAN+rVV10": [0.0, 0.0, -0.7, -2.7], "rev-vdW-DF2": [0.0, -0.1, -2.2, -4.1], "optB88-vdW": [0.0, 0.0, -0.1, -1.7], "HSE06-D3(BJ)": [0.0, 0.0, -0.1, -1.5], "ωB97M-V": [0.0, 0.0, -0.2, -2.0], "spread": [0.0, 0.1, 2.1, 2.6]}}, "reactions": [{"equation": "N–H* + Al(iBu)₃ → N–Al(iBu)₂* + isobutane", "vibrations": "calculated", "over_its_transition_state_from_the_bound_molecule": {"log10_prefactor_per_second_at_250_C": 10.7, "arrhenius_activation_energy_eV_at_250_C": {"r²SCAN+rVV10": 1.06, "rev-vdW-DF2": 1.08, "optB88-vdW": 1.14, "HSE06-D3(BJ)": 1.1, "ωB97M-V": 1.23}, "log10_rate_constant_per_second": {"r²SCAN+rVV10": [-1.9, 0.5, 2.1, 3.3], "rev-vdW-DF2": [-2.2, 0.3, 2.0, 3.2], "optB88-vdW": [-2.9, -0.3, 1.5, 2.8], "HSE06-D3(BJ)": [-2.4, 0.1, 1.8, 3.0], "ωB97M-V": [-3.9, -1.1, 0.8, 2.1], "spread": [2.0, 1.6, 1.3, 1.2]}}, "log10_reverse_rate_constant_per_second": {"r²SCAN+rVV10": [-12.6, -8.2, -5.2, -3.0], "rev-vdW-DF2": [-12.6, -8.1, -5.1, -2.9], "optB88-vdW": [-13.7, -9.0, -5.9, -3.6], "HSE06-D3(BJ)": [-13.1, -8.5, -5.4, -3.2], "ωB97M-V": [-14.2, -9.4, -6.2, -3.9], "spread": [1.6, 1.3, 1.1, 1.0]}, "desorption_of_its_by_product": {"log10_prefactor_per_second_at_250_C": 15.3, "arrhenius_activation_energy_eV_at_250_C": {"r²SCAN+rVV10": 0.31, "rev-vdW-DF2": 0.28, "optB88-vdW": 0.45, "HSE06-D3(BJ)": 0.37, "ωB97M-V": 0.37}, "log10_rate_constant_per_second": {"r²SCAN+rVV10": [11.6, 12.3, 12.7, 13.1], "rev-vdW-DF2": [11.9, 12.6, 13.0, "at once"], "optB88-vdW": [9.9, 11.0, 11.6, 12.1], "HSE06-D3(BJ)": [10.8, 11.7, 12.2, 12.6], "ωB97M-V": [10.9, 11.7, 12.3, 12.6], "spread": [2.0, 1.6, 1.4, null]}}, "log10_chance_that_a_colliding_molecule_reacts_before_it_leaves": {"r²SCAN+rVV10": [-0.1, -1.4, -2.6, -3.5], "rev-vdW-DF2": [-2.2, -3.5, -4.4, -5.1], "optB88-vdW": [0.0, -0.9, -2.2, -3.1], "HSE06-D3(BJ)": [0.0, -0.4, -1.6, -2.6], "ωB97M-V": [-0.5, -2.0, -3.1, -4.0], "spread": [2.2, 3.1, 2.8, 2.5]}, "log10_rate_per_site_per_second": {"r²SCAN+rVV10": [-1.9, 0.5, 1.4, 0.6], "rev-vdW-DF2": [-2.2, 0.1, -0.3, -0.9], "optB88-vdW": [-2.9, -0.3, 1.4, 1.0], "HSE06-D3(BJ)": [-2.4, 0.1, 1.7, 1.5], "ωB97M-V": [-3.9, -1.1, 0.6, 0.2], "spread": [2.0, 1.6, 2.0, 2.4]}}]}, "run_times": ["placing of the adsorbate's starts, by geometry alone: 14 s on 4 vCPUs (Intel Xeon).", "relaxations with a learned potential, and not DFT, 2 runs (250 atoms): 2 to 104 s each on one shared H100.", "anneals by molecular dynamics, and relaxations with a learned potential, and not DFT, 2 runs (236 to 250 atoms): 53 to 83 s each on one shared H100.", "search for poses with the learned potential PET-MAD-S 1.6.0 and D3 (250 atoms): 3,597 s on 16 vCPUs (Intel Xeon).", "r²SCAN+rVV10 relaxation, with the learned potential PET-MAD choosing the steps, 11 runs (210 to 250 atoms): 51 to 726 s each on 16 vCPUs (AMD EPYC, Intel Xeon).", "r²SCAN+rVV10 single point, with a search for lower electronic states, 10 runs (210 to 250 atoms): 93 to 401 s each on 16 vCPUs (AMD EPYC, Intel Xeon).", "r²SCAN+rVV10 relaxation of a molecule in the DFT code, with the learned potential PET-MAD choosing the steps (40 atoms): 83 s on 16 vCPUs (AMD EPYC).", "r²SCAN+rVV10 single point of a molecule in the DFT code, with a search for lower electronic states (40 atoms): 36 s on 16 vCPUs (AMD EPYC).", "search for the step's paths with the learned potential PET-MAD and D3(BJ) (250 atoms): 14,662 s on 16 vCPUs (AMD EPYC).", "first guesses at the step's saddles with the learned potential PET-MAD and D3(BJ) (250 atoms): 859 s on 16 vCPUs (Intel Xeon).", "searches for saddles and their ends with a learned potential, and not DFT, 3 runs (250 atoms): 64 to 278 s each on one shared H100.", "turning groups about their bonds, with no energies: 5 s on 4 vCPUs (AMD EPYC).", "checks of the proposed structures with the learned potential PET-MAD and D3(BJ) (250 atoms): 969 s on 8 vCPUs (Intel Xeon).", "r²SCAN+rVV10 search for saddles and their ends in the DFT code, with the learned potential PET-MAD choosing the steps (250 atoms): 2,875 s on 32 vCPUs (Intel Xeon).", "r²SCAN+rVV10 relaxation of a molecule in the DFT code, with the learned potential PET-MAD choosing the steps (14 atoms): 24 s on 8 vCPUs (AMD EPYC).", "r²SCAN+rVV10 single point of a molecule in the DFT code, with a search for lower electronic states (14 atoms): 24 s on 8 vCPUs (AMD EPYC).", "rev-vdW-DF2 single point, with a search for lower electronic states, 4 runs (210 to 250 atoms): 81 to 273 s each on 16 vCPUs (AMD EPYC, Intel Xeon).", "optB88-vdW single point, with a search for lower electronic states, 4 runs (210 to 250 atoms): 79 to 225 s each on 16 vCPUs (AMD EPYC, Intel Xeon).", "HSE06-D3(BJ) single point, with a search for lower electronic states, 4 runs (210 to 250 atoms): 444 to 1,247 s each on 16 vCPUs (AMD EPYC, Intel Xeon).", "a run of the DFT code that needed more memory, 5 runs (210 to 250 atoms): 448 to 964 s each on 16 vCPUs (AMD EPYC, Intel Xeon).", "ωB97M-V single point, with a search for lower electronic states, 3 runs (236 to 250 atoms): 1,094 to 1,447 s each on 32 vCPUs (AMD EPYC).", "rev-vdW-DF2 single point of a molecule in the DFT code, with a search for lower electronic states (40 atoms): 41 s on 16 vCPUs (AMD EPYC).", "optB88-vdW single point of a molecule in the DFT code, with a search for lower electronic states (40 atoms): 54 s on 16 vCPUs (Intel Xeon).", "HSE06-D3(BJ) single point of a molecule in the DFT code, with a search for lower electronic states (40 atoms): 69 s on 16 vCPUs (AMD EPYC).", "ωB97M-V single point of a molecule in the DFT code, with a search for lower electronic states (40 atoms): 424 s on 16 vCPUs (Intel Xeon).", "rev-vdW-DF2 single point of a molecule in the DFT code, with a search for lower electronic states (14 atoms): 71 s on 8 vCPUs (Intel Xeon).", "optB88-vdW single point of a molecule in the DFT code, with a search for lower electronic states (14 atoms): 70 s on 8 vCPUs (Intel Xeon).", "HSE06-D3(BJ) single point of a molecule in the DFT code, with a search for lower electronic states (14 atoms): 86 s on 8 vCPUs (Intel Xeon).", "ωB97M-V single point of a molecule in the DFT code, with a search for lower electronic states (14 atoms): 190 s on 8 vCPUs (Intel Xeon).", "ωB97M-V single point, with a search for lower electronic states (210 atoms): 55 s on one H200.", "rev-vdW-DF2 single points on 4 structures in the DFT code, with a search for lower electronic states (250 atoms): 1,116 s on 16 vCPUs (Intel Xeon).", "optB88-vdW single points on 4 structures in the DFT code, with a search for lower electronic states (250 atoms): 811 s on 16 vCPUs (Intel Xeon).", "HSE06-D3(BJ) single points on 4 structures in the DFT code, with a search for lower electronic states (250 atoms): 4,832 s on 16 vCPUs (AMD EPYC).", "ωB97M-V single points on 4 structures in the DFT code, with a search for lower electronic states (250 atoms): 4,230 s on 32 vCPUs (AMD EPYC).", "r²SCAN+rVV10 force constants by finite differences in the DFT code, 21 runs (40 to 250 atoms): 276 to 4,199 s each on 16 vCPUs (AMD EPYC, Intel Xeon).", "r²SCAN+rVV10 force constants by finite differences in the DFT code (14 atoms): 1,119 s on 8 vCPUs (Intel Xeon).", "r²SCAN+rVV10 search for saddles and their ends in the DFT code, with the learned potential PET-MAD choosing the steps, 2 runs (250 atoms): 2,422 to 3,518 s each on 16 vCPUs (Intel Xeon)."]}